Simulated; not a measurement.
{"subject": "Diffusion of one Nb adatom on W(211)", "series": ["Adatoms on W(211), in which the adatom changes", "Nb adatoms on metals' bcc (211) faces, in which the substrate's metal changes"], "substrate": "The cell has W₈₄ and one adatom, in 10.93 × 13.38 Å at 90°, and is 23.1 Å high. It was cut from the bcc crystal (a = 3.154 Å in PBEsol), with close-packed rows along x, and its lowest 36 atoms are held. The clean slab was relaxed in each semilocal method, also from one random shake, which found nothing lower by over 0.02 eV. No other reconstruction was tried, whatever the real face does.", "method": {"PBEsol": "Plane-wave PAW in the DFT code, with a cutoff of 420 eV (the middle of a smooth one), 3 × 3 k-points centred on Γ, Gaussian smearing of 0.15 eV extrapolated to zero, and a dipole correction. Sites and saddles were run without spin, unless a test of each found a lower magnetic state. Each site and saddle is converged to 0.03 eV/Å on DFT's own forces, and each saddle's DFT curvature along its path is negative or nearly zero, unless a doubt says otherwise. Forces had an SCF tolerance of 1e-6 eV an atom, which is looser than the default. Each energy had the default, and the program's search for lower electronic states. In a magnetic slab that search keeps the order of the slab's moments.", "r²SCAN+rVV10": "Converged in the same way at its own lattice constant (+0.2%), with a cutoff of 450 eV. Its points began at PBEsol's, and it had no search of its own for other sites or paths.", "RPBE": "Converged in the same way at its own lattice constant (+1.4%), with a cutoff of 420 eV. Its points began at PBEsol's, and it had no search of its own for other sites or paths.", "search": "The learned potential PET-MAD-S v1.6.0 and then PET-OMAD-S v1.0.0, corrected to this case's 25 PBEsol points, proposed the structures. From 9 unlike places it found 1 site and traced 2 paths between sites, and 2 exchanges with one surface atom, of which DFT followed the lowest if it came within about 0.6 eV of the hops. Every energy here is DFT's, but which sites a saddle joins, and the stability of each point in other directions, rest on that corrected potential.", "left_out": "The energies have no zero-point or thermal part, and no spin–orbit coupling. The cell is neutral, and the surface has no defects but those named."}, "known_errors": ["Against 87 measured barriers on flat faces, mostly of metals, r²SCAN+rVV10's median error is 26% (0.08 eV), more often too high than too low, which misses our mark of 20%. Between cases that share an adatom or a substrate and differ by over 0.1 eV, it has the right order in 169 of 186 pairs, with a mean error of 47% of the mean difference. The measurements have errors too, and those of different laboratories sometimes differ severalfold. On the 67 that all three have, the median errors are 25% in r²SCAN+rVV10, 26% in PBEsol and 19% in RPBE.", "Against 26 measured adsorption energies of metal atoms, nearly all on metals, r²SCAN+rVV10's median error is 26% (0.53 eV; always guessing the measured median gives 15%), and it binds too strongly in 21. That misses our mark of 10%.", "A harder search from other starts, begun on another potential, was made for 24 random cases of this sort. It changed none of 31 barriers by over 0.03 eV, and 2 more had a value in only one of the searches. Rearranged structures are only met by chance, and it met one over 0.1 eV below the usual search's lowest in 1 of those cases. In one its lowest site was 1.6 eV (20%) higher.", "In 15 random cases on flat metals, two more layers with a finer k-mesh and more vacuum changed barriers by a mean of 0.01 eV (2% of their mean size) and at most 0.03 eV, and adsorption energies by a mean of 0.04 eV (1% or less of their mean size) and at most 0.14 eV. In 1 case the larger cell gave no barrier. In one more the two cells' lowest sites were unlike structures, 2.8 eV apart.", "In 11 random cases on flat metals, a wider cell changed barriers by a mean of 0.01 eV (3% of their mean size) and at most 0.07 eV, and adsorption energies by a mean of 0.04 eV (1% of their mean size) and at most 0.11 eV. In one more the two cells' lowest sites were unlike structures, 1.1 eV apart."], "meanings": "An adsorption energy is from the clean slab and the free atom, and is negative where the atom binds. A barrier for hopping is the highest saddle on the lowest route that was found from the adatom's lowest site to a copy of it, less that site's energy. A structure counts as rearranged, and not as a site, if an atom of the slab has left its place, or if the adatom lies over 2 Å below where it would touch the slab from above (by covalent radii). In an exchange the adatom takes a surface atom's place, and that atom becomes the adatom. Its barrier also counts from the lowest site.", "doubts": ["Some of these results are doubtful; see the notes after them."], "energies_eV": {"barrier for hopping, in the easiest direction": {"PBEsol": 0.659, "r²SCAN+rVV10": 0.669, "RPBE": 0.637}, "barrier for hopping, in any other direction": {"PBEsol": 3.055, "r²SCAN+rVV10": 2.964, "RPBE": 2.787}, "barrier for exchange with a surface atom": {"PBEsol": 1.983, "r²SCAN+rVV10": 2.102, "RPBE": 1.926}, "adsorption energy": {"PBEsol": -7.772, "r²SCAN+rVV10": -6.913, "RPBE": -6.518}}, "agreement_between_methods": ["The barrier for hopping spans 0.032 eV among these 3 methods, or 5% of their mean size.", "The adsorption energy spans 1.254 eV among these 3 methods, or 18% of their mean size.", "Of the easiest hop and exchange, the easiest hop is lower in PBEsol, r²SCAN+rVV10 and RPBE.", "They agree on the sign of each energy that more than one of them gives."], "rates_per_second": {"about": "At 25, 100, 250 and 400 °C, for crossing one copy of that saddle from the site that its barrier counts from, by transition-state theory with no tunnelling or recrossing. Every method takes PBEsol's prefactors, which treat the adatom alone, on a held slab, as a quantum harmonic oscillator. The prefactors haven't been checked against measurements, and an error of 0.1 eV in a barrier changes a rate 49-fold at 25 °C and 5.6-fold at 400 °C.", "hopping, in the easiest direction": {"prefactor": "2.7e12, 2.7e12, 2.7e12, 2.7e12 (from vibrations of 2.5, 3.9 and 6.4 THz at the site, and 3.6 and 6.5 THz across the saddle)", "PBEsol": "2.0e1, 3.4e3, 1.2e6, 3.1e7", "r²SCAN+rVV10": "1.3e1, 2.5e3, 9.7e5, 2.6e7", "RPBE": "4.6e1, 6.8e3, 2.0e6, 4.6e7", "fastest_over_slowest": "3.5, 2.7, 2, 1.7"}, "hopping, in any other direction": {"prefactor": "3.4e12, 3.4e12, 3.3e12, 3.3e12 (from vibrations of 2.5, 3.9 and 6.4 THz at the site, and 3.1 and 6.1 THz across the saddle)", "PBEsol": "7.7e-40, 1.8e-29, 1.2e-17, 4.5e-11", "r²SCAN+rVV10": "2.7e-38, 3.1e-28, 9.3e-17, 2.1e-10", "RPBE": "2.6e-35, 7.7e-26, 4.7e-15, 4.5e-9", "fastest_over_slowest": "3.4e4, 4.2e3, 3.8e2, 1.0e2"}, "exchange with a surface atom": {"prefactor": "2.7e12, 2.7e12, 2.7e12, 2.7e12 (assumed to be that for hopping in the easiest direction, so these rates may be tenfold off or more)", "PBEsol": "8.2e-22, 4.5e-15, 2.1e-7, 3.8e-3", "r²SCAN+rVV10": "8.0e-24, 1.1e-16, 1.5e-8, 4.9e-4", "RPBE": "7.5e-21, 2.6e-14, 7.5e-7, 1.0e-2", "fastest_over_slowest": "9.4e2, 2.4e2, 50, 21"}}, "routes_in_PBEsol": {"barrier for hopping, in the easiest direction": "The route runs along the close-packed rows. On the corrected potential the route has 1 move, of 2.7 Å, and advances by (-2.7, 0.0) Å.", "barrier for hopping, in any other direction": "The route runs across the close-packed rows. On the corrected potential the route has 1 move, of 4.5 Å, and advances by (0.0, -4.5) Å.", "barrier for exchange with a surface atom": "On the corrected potential the W atom that is pushed out ends 5.3 Å from where the adatom was, across the close-packed rows."}, "sites_and_saddles_in_PBEsol": {"lowest site": {"nearest_neighbours_A": "1 W at 2.52, 2 W at 2.67, 1 W at 2.96", "height_over_the_clean_slab's_outermost_atom_A": 1.2, "most_displaced_atom_of_the_slab": "W, by 0.09 Å", "adatom's_Bader_charge_e": 0.36, "adatom's_Hirshfeld_moment_muB": 0.0, "change_in_the_work_function_eV": -0.18, "atoms_around_the_adatom_A": "Nb 0.00 0.00 0.00; W 0.85 0.00 -2.38; W -0.94 2.22 -1.15; W -0.94 -2.22 -1.16; W -1.92 0.00 -2.25; W 1.77 2.20 -1.18; W 1.77 -2.20 -1.18"}, "saddle of the hop in the easiest direction": {"energy_over_the_lowest_site_eV": 0.659, "nearest_neighbours_A": "1 W at 2.46, 2 W at 2.63", "height_over_the_clean_slab's_outermost_atom_A": 1.18, "most_displaced_atom_of_the_slab": "W, by 0.16 Å", "adatom's_Bader_charge_e": 0.36, "adatom's_Hirshfeld_moment_muB": 0.0, "change_in_the_work_function_eV": -0.12, "adatom's_rough_share_of_the_motion_along_the_path": 0.95, "atoms_around_the_adatom_A": "Nb 0.00 0.00 0.00; W -0.37 0.00 -2.43; W 0.61 2.29 -1.13; W 0.61 -2.30 -1.13; W 2.34 0.00 -2.22; W -2.10 2.22 -1.15; W -2.10 -2.22 -1.15; W -3.10 0.00 -2.24; W 3.31 2.23 -1.15; W 3.31 -2.23 -1.15"}, "saddle of the hop in another direction": {"energy_over_the_lowest_site_eV": 3.055, "nearest_neighbours_A": "1 W at 2.41, 1 W at 2.44", "height_over_the_clean_slab's_outermost_atom_A": 1.93, "most_displaced_atom_of_the_slab": "W, by 0.09 Å", "adatom's_Bader_charge_e": 0.3, "adatom's_Hirshfeld_moment_muB": 0.0, "change_in_the_work_function_eV": -0.31, "adatom's_rough_share_of_the_motion_along_the_path": 0.95, "atoms_around_the_adatom_A": "Nb 0.00 0.00 0.00; W 1.41 0.00 -1.95; W -1.49 0.00 -1.92; W 0.31 -2.24 -3.00; W 0.31 2.24 -3.00; W -0.56 0.00 -4.35"}, "saddle of the exchange": {"energy_over_the_lowest_site_eV": 1.983, "nearest_neighbours_A": "1 W at 2.42, 1 W at 2.60, 1 W at 2.66", "height_over_the_clean_slab's_outermost_atom_A": 0.92, "most_displaced_atom_of_the_slab": "W, by 1.04 Å, with its neighbours 1 Nb at 2.42, 1 W at 2.46, 1 W at 2.77, 1 W at 2.82 Å", "adatom's_Bader_charge_e": 0.39, "adatom's_Hirshfeld_moment_muB": 0.0, "change_in_the_work_function_eV": -0.15, "adatom's_rough_share_of_the_motion_along_the_path": 0.27, "atoms_around_the_adatom_A": "Nb 0.00 0.00 0.00; W -0.31 -2.37 -0.37; W -1.37 0.79 -2.06; W 1.46 0.77 -2.09; W 2.39 -1.46 -0.93; W -0.33 2.95 -0.90; W -2.93 -1.49 -0.94; W 0.43 -1.50 -3.20; W 2.39 2.95 -0.92"}, "end of the exchange": {"nearest_neighbours_A": "1 W at 2.69, 1 W at 2.73, 1 W at 2.76, 1 W at 2.77, 1 W at 2.80, 1 W at 3.01, 2 W at 3.12, 1 W at 3.17", "height_over_the_clean_slab's_outermost_atom_A": 0.17, "most_displaced_atom_of_the_slab": "W, by 3.10 Å, with its neighbours 1 W at 2.43, 1 W at 2.60, 1 W at 2.64, 1 W at 2.89 Å", "place": "in the place of the atom that it pushed out", "adatom's_Bader_charge_e": 0.58, "adatom's_Hirshfeld_moment_muB": 0.0, "change_in_the_work_function_eV": -0.1, "atoms_around_the_adatom_A": "Nb 0.00 0.00 0.00; W 0.85 0.01 -2.56; W -2.73 -0.02 -0.11; W -0.92 -2.22 -1.36; W -0.97 2.26 -1.27; W 2.80 0.02 -0.18; W -1.77 -2.26 0.92; W 1.77 2.23 -1.26; W 1.80 -2.21 -1.27; W -1.88 0.02 -2.55"}}, "clean_surface": {"work_function_eV": {"PBEsol": 4.35, "r²SCAN+rVV10": 4.4, "RPBE": 4.12}, "top_layer's_d_band_centre_from_the_Fermi_level_eV": {"PBEsol": {"W": -0.02}}, "largest_Hirshfeld_moment_of_an_atom_muB": {"PBEsol": 0.0, "r²SCAN+rVV10": 0.44, "RPBE": 0.0}}, "free_atom": {"moment_muB": {"PBEsol": 5.0, "r²SCAN+rVV10": 5.0, "RPBE": 5.0}, "has_fractional_occupations_in": ["PBEsol"]}, "notes_on_the_results": {"doubts": ["For the lowest site, saddle of the hop in the easiest direction, saddle of the hop in another direction and clean slab, the program warned in r²SCAN+rVV10 that it couldn't confirm the electronic state as the lowest.", "The clean slab is magnetic in r²SCAN+rVV10 (up to 0.44 μB on an atom), but not in PBEsol and RPBE. That magnetism may be an error of the functional, which its values then carry."]}, "run_times": ["r²SCAN+rVV10 relaxation of a bulk metal in the DFT code (1 atoms): 9 s on 8 vCPUs (AMD EPYC).", "r²SCAN+rVV10 relaxation of a clean slab (84 atoms): 4,214 s on 16 vCPUs (AMD EPYC).", "PBEsol relaxation of a bulk metal in the DFT code (1 atoms): 8 s on 8 vCPUs (AMD EPYC).", "PBEsol relaxation of a clean slab, 2 runs (84 atoms): 179 to 301 s each on 16 vCPUs (AMD EPYC).", "search for sites and paths on the learned potential PET-MAD-S v1.6.0 (85 atoms): 138 s on 8 vCPUs (Intel Xeon).", "PBEsol single points that steer the search in the DFT code, 4 runs (85 atoms): 18 to 20 s each on one H100.", "search for sites and paths on the learned potential PET-OMAD-S v1.0.0, corrected to the DFT points so far, 2 runs (85 atoms): 212 to 287 s each on 8 vCPUs (AMD EPYC, Intel Xeon).", "PBEsol points that settle a minimum, and its search for lower states, in the DFT code, 2 runs (85 atoms): 34 to 39 s each on one H100.", "PBEsol points that settle a saddle, and its search for lower states, in the DFT code, 3 runs (85 atoms): 41 to 92 s each on one H100.", "PBEsol single point of a clean slab, with the search for lower states, in the DFT code (84 atoms): 324 s on 16 vCPUs (AMD EPYC).", "PBEsol states of a free atom in the DFT code (1 atoms): 28 s on 8 vCPUs (AMD EPYC).", "PBEsol single points for the adatom's vibrations in the DFT code, 3 runs (85 atoms): 23 to 24 s each on one H100.", "r²SCAN+rVV10 single point of a clean slab, with the search for lower states, in the DFT code (84 atoms): 3,521 s on 16 vCPUs (AMD EPYC).", "r²SCAN+rVV10 states of a free atom in the DFT code (1 atoms): 89 s on 8 vCPUs (AMD EPYC).", "r²SCAN+rVV10 points that settle a minimum, and its search for lower states, in the DFT code (85 atoms): 199 s on one H100.", "r²SCAN+rVV10 points that settle a saddle, and its search for lower states, in the DFT code, 3 runs (85 atoms): 163 to 225 s each on one H100.", "RPBE relaxation of a bulk metal in the DFT code (1 atoms): 7 s on 8 vCPUs (AMD EPYC).", "RPBE relaxation of a clean slab, 2 runs (84 atoms): 270 to 388 s each on 16 vCPUs (AMD EPYC).", "RPBE single point of a clean slab, with the search for lower states, in the DFT code (84 atoms): 469 s on 16 vCPUs (AMD EPYC).", "RPBE states of a free atom in the DFT code (1 atoms): 17 s on 8 vCPUs (AMD EPYC).", "RPBE points that settle a minimum, and its search for lower states, in the DFT code (85 atoms): 42 s on one H100.", "RPBE points that settle a saddle, and its search for lower states, in the DFT code, 3 runs (85 atoms): 35 to 73 s each on one H100."]}